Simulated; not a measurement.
{"formula": "ZrW2O8", "space_group": "P2_13", "property": "relaxed structure and ground state", "method": {"name": "r²SCAN0", "program": "dft", "in_general": "The crystal is relaxed with density functional theory in a plane-wave PAW code, using r²SCAN0, a hybrid of r²SCAN with a quarter of exact exchange, with spin. DFT starts from a learned potential's guess (PET-MAD or PET-OMat) where that lies near the starting structure, and from the starting structure too where the guess goes far. A few collinear magnetic orders are tried wherever a moment survives, and the relaxation keeps the starting symmetry unless such an order lowers it. All this is at 0 K, for perfectly ordered crystals, without zero-point energy, spin–orbit coupling, a Hubbard U or long-range dispersion forces. Here r²SCAN relaxes each crystal first and searches its magnetic orders. r²SCAN0 then relaxes it again on a coarser k-mesh, and its energy is corrected to the usual mesh by the change that r²SCAN shows between the two. In HSE06, where we tested it, that leaves an error of about 2 meV per atom in an insulator, and up to 20 in a metal. Where both functionals give a crystal no moments and a gap of over 0.15 eV, and r²SCAN shows that the coarser mesh displaces its structure, that is corrected in the same way."}, "structure": {"cell": {"a": 9.158}, "sites": [["Zr", "4a", 0.2515, 0.2515, 0.2515], ["W", "4a", 0.5919, 0.5919, 0.5919], ["W", "4a", 0.8496, 0.8496, 0.8496], ["O", "4a", 0.485, 0.485, 0.485], ["O", "4a", 0.7411, 0.7411, 0.7411], ["O", "12b", 0.0355, 0.8063, 0.8166], ["O", "12b", 0.0437, 0.3037, 0.1886]], "relaxed_in": "r²SCAN0", "starting_structure": "a measured one from the Crystallography Open Database", "before_relaxation": {"space_group": "P2_13", "cell": {"a": 9.155}, "sites": [["Zr", "4a", 0.2515, 0.2515, 0.2515], ["W", "4a", 0.5913, 0.5913, 0.5913], ["W", "4a", 0.8509, 0.8509, 0.8509], ["O", "4a", 0.4833, 0.4833, 0.4833], ["O", "4a", 0.7414, 0.7414, 0.7414], ["O", "12b", 0.0381, 0.8058, 0.82], ["O", "12b", 0.0427, 0.3026, 0.1883]]}}, "values": {"volume_Å3_per_atom": 17.46, "density_g_per_cm3": 5.08, "formation_energy_eV_per_atom": -2.616, "band_gap_eV": 6.4, "least_direct_gap_eV": 6.48, "magnetic_order": "none"}, "measured": ["Measured at an unlisted temperature: a = 9.155 Å (Acta Crystallographica C 51, 2210, 1995; COD 1000396). The relaxed volume is 0.1% larger. In the measured cell, the relaxed fractional coordinates put every atom within 0.04 Å of its measured place."], "notes_on_the_results": {"notes": ["Relaxed ZrW₂O₈: space group P2_13, 44 atoms in the primitive cell, 17.46 Å³ per atom, 5.08 g/cm³", "Neighbours: Zr has 6 O (3 at 2.04 and 3 at 2.11 Å) [ZrO₆ octahedron]. W1 has 5 O (1 at 1.70, 3 at 1.80 and 1 at 2.37 Å). W2 has 4 O (1 at 1.72 and 3 at 1.77 Å) [WO₄ tetrahedron]. O1 has 1 W at 1.70 Å. O2 has 2 W at 1.72 and 2.37 Å (180° apart). O3 and O4 have 1 W at 1.77 to 1.80 Å and 1 Zr at 2.04 to 2.11 Å (W–O–Zr 155 to 173°). The shortest Zr–W distance is 3.75 Å.", "Formation energy: −2.616 eV per atom, from ω-Zr (space group P6/mmm; r²SCAN0 puts this form 18 meV per atom lower than hcp Zr), bcc W (space group Im-3m) and O₂ molecules.", "Magnetism: no moments.", "r²SCAN had relaxed the crystal to 17.75 Å³ per atom.", "Band gap (r²SCAN0): 6.40 eV, indirect, from R to a point near k = (0.43, 0, 0). The least direct gap is 6.48 eV, at a point near k = (0.43, 0, 0). On this structure r²SCAN's gap is 4.27 eV, and its least direct gap is 4.34 eV. Here k is in the reciprocal axes of the conventional cell."]}, "run_times": {"this_calculation": ["The learned potential PET-MAD, first guess at the structure, which DFT may not use (44 atoms): 13 s on 4 vCPUs (Intel Xeon).", "r²SCAN single point, 3 runs (44 atoms): from 8 s (4 k-points) to 2.1 min (3×3×3 k-mesh, spin-polarised) on 4 vCPUs, summing to 3.2 min.", "r²SCAN single point (44 atoms, 54 k-points): 10 s on 16 vCPUs (AMD EPYC).", "r²SCAN relaxation (44 atoms, 3×3×3 k-mesh, 6 steps): 35 s on 4 vCPUs (AMD EPYC 9R45).", "r²SCAN0 relaxation (44 atoms, 4 k-points, 6 steps): 47 s on 16 vCPUs (AMD EPYC).", "r²SCAN single point with band energies, 3 runs (44 atoms, 3×3×3 k-mesh): from 23 s (bands at 32 k-points) to 54 s (bands at 23 k-points) on 16 vCPUs, summing to 1.7 min.", "r²SCAN0 single point with band energies (44 atoms, 2×2×2 k-mesh, bands at 1 k-point): 42 s on 16 vCPUs (AMD EPYC).", "Together these used 70 vCPU-minutes."]}}